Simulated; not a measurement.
{"formula": "Sr2CuGa7", "space_group": "P-4m2", "property": "plasma frequency and Fermi velocity", "method": {"name": "r²SCAN", "program": "The DFT code and BoltzTraP2 26.3.1", "known_error": "In our tests on 28 metals, its plasma frequencies missed the measured ones by 13% in the median and were mostly too high, most of all in the magnets Fe and FeSn, at 1.7 and 2.6 times the measured."}, "notes": ["BoltzTraP2 interpolated the bands from 12386 irreducible k-points. The sums over the Fermi surface are at 300 K, without spin–orbit coupling. The plasma frequency is Drude's, unscreened. All electrons are taken to have one mean free path λ, which isn't calculated. Correlations that make electrons heavier are left out."], "values": {"plasma_frequency_eV": 4.63, "rms_fermi_velocity_1e5_m_per_s": 7.32, "resistivity_times_mean_free_path_1e-16_ohm_m2": 17.9, "lowest_plasma_frequency_eV": 3.12, "highest_plasma_frequency_eV": 5.22, "resistivity_times_mean_free_path_along_best_axis_1e-16_ohm_m2": 14.6, "resistivity_times_mean_free_path_along_worst_axis_1e-16_ohm_m2": 33.1}, "structure": {"cell": {"a": 4.325, "c": 10.802}, "sites": [["Sr", "2g", 0, 0.5, 0.246], ["Cu", "1a", 0, 0, 0], ["Ga", "1b", 0.5, 0.5, 0], ["Ga", "1c", 0.5, 0.5, 0.5], ["Ga", "1d", 0, 0, 0.5], ["Ga", "2g", 0, 0.5, 0.6376], ["Ga", "2g", 0, 0.5, 0.8743]], "relaxed_in": "r²SCAN", "starting_structure": "a calculated one from the Alexandria database"}, "ground_state": {"method": "r²SCAN", "program": "dft", "energy_above_hull_meV_per_atom": 9, "magnetic_order": "none"}, "notes_on_the_results": {"notes": ["The plasma frequency is 5.22 eV in the ab plane and 3.12 along c, with a root mean square of 4.63. On their own k-mesh, these sums have 0.31 states per eV and atom at the Fermi level.", "The resistivity times λ is 14.6 × 10⁻¹⁶ Ω m² in the ab plane and 33.1 along c, with a harmonic mean of 17.9."]}, "run_times": {"this_property": ["r²SCAN single point with band energies (10 atoms, 256 k-points, bands at 50 k-points): 33 s on 4 vCPUs (AMD EPYC).", "r²SCAN single point with band energies, 18 runs (10 atoms, 256 k-points): from 15 s (bands at 105 k-points) to 87 s (bands at 2,232 k-points) on 16 vCPUs (AMD EPYC), summing to 15 min.", "BoltzTraP2, band interpolation and Boltzmann transport, 5 runs (10 atoms, 4 bands): from 5 s (50 irreducible k-points) to 30 s (1,650 irreducible k-points) on 4 vCPUs (AMD EPYC), summing to 63 s.", "BoltzTraP2, band interpolation and Boltzmann transport, 2 runs (10 atoms, 4 bands): 2.6 min (4,464 irreducible k-points) and 13 min (12,386 irreducible k-points) on 32 vCPUs.", "Together these used 13 vCPU-hours."]}}